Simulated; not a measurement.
{"formula": "Li3RhH6", "space_group": "Pnma", "property": "band gap", "method": {"name": "HSE06, without phonons or spin–orbit coupling, but for the values that name the coupling", "program": "dft"}, "notes": ["If this gap lies between the filled and the empty d levels of Rh, excitations within that shell can absorb light far below it.", "HSE06's band edges were sought on its k-mesh, at points where the ground state's bands lie at or near their edges, and where its own levels pointed to a narrower gap. So a place that symmetry doesn't fix is usually taken from those bands, and is only rough.", "Coordinates of k are in the reciprocal axes of the conventional cell."], "values": {"band_gap_eV": 3.51, "gap_type": "indirect", "valence_top_at": "Γ", "conduction_bottom_at": "near k = (0, 0.42, 0)", "least_direct_gap_eV": 3.9, "least_direct_gap_at": "near k = (0, 0.4, 0)", "band_gap_with_spin_orbit_eV": 3.5}, "structure": {"cell": {"a": 8.43, "b": 4.729, "c": 8.467}, "sites": [["Li", "4c", 0.0427, 0.25, 0.1299], ["Li", "4c", 0.2236, 0.25, 0.7479], ["Li", "4c", 0.3995, 0.25, 0.0229], ["Rh", "4c", 0.2258, 0.25, 0.3967], ["H", "4c", 0.1171, 0.25, 0.5578], ["H", "4c", 0.3286, 0.25, 0.2345], ["H", "8d", 0.106, 0.0079, 0.3244], ["H", "8d", 0.1546, 0.5037, 0.9665]], "relaxed_in": "r²SCAN", "starting_structure": "a calculated one from the Materials Project"}, "ground_state": {"method": "r²SCAN", "program": "dft", "energy_above_hull_meV_per_atom": 0, "band_gap_eV": 2.88, "magnetic_order": "none"}, "notes_on_the_results": {"notes": ["The gap with spin–orbit coupling is HSE06's, less the 0.01 eV that the coupling takes from the gap in r²SCAN on this structure."], "on_the_method": {"known_error": "In our tests on 13 compounds of Ru, Rh or Os without moments, to which it gave under 2.3 eV, HSE06's gap was always wider than the measured one, by 0.35 eV on average."}}, "run_times": {"this_property": ["HSE06 single point with band energies (40 atoms, 45 k-points, bands at 8 k-points): 31 s on 16 vCPUs (AMD EPYC).", "r²SCAN+SOC single point with band energies (40 atoms, 24 k-points, with a search for the band edges over many further k-points): 11 s on 16 vCPUs (AMD EPYC).", "Together these used 11 vCPU-minutes.", "Of these, the runs added for a study of the band edges with spin–orbit coupling (methods run: r²SCAN+SOC) used 2.9 vCPU-minutes.", "A calculation may also rest on runs that weren't added for it."]}}